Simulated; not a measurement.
{"material": "H-WSTe (Te–W–S from the bottom) on WSe₂, antiparallel", "series": ["One layer on WSe₂, antiparallel, on a common lattice: the upper layer changes", "H-WSTe (Te–W–S from the bottom) on one layer, antiparallel, on a common lattice: the lower layer changes"], "method": "Plane-wave PAW DFT in VASP, with static nuclei and a dipole correction, for a free-standing stack. It's relaxed in r²SCAN+rVV10 at 380 eV and 12×12 k-points, and again in each of rev-vdW-DF2, optB86b-vdW and LDA, on that method's own lattice. The layers are strained to one lattice, at which their tensions cancel, so there is no moiré. HSE06-D3(BJ) gives single points on the r²SCAN+rVV10 structures, at 350 eV and 9×9 k-points. The RPA is a single point on PBEsol's orbitals at the r²SCAN+rVV10 structures, at 350 eV and 6×6 k-points in a cell 22 Å high, extrapolated from a response of up to 150 eV, without its long-wave term. Levels are generalised Kohn–Sham ones, on the mesh and the lines of symmetry, or for HSE06 on its mesh and at the main method's edges and valleys. Spin–orbit coupling is left out unless it's named, and starts with spin were tried in r²SCAN+rVV10. Each layer's type of structure is assumed, and it may never have been made in that form. The whole upper layer is shifted along the cell's long diagonal, and at each shift only its mean place in the plane is held. Each stacking keeps its symmetry, which in the hollows is threefold. Barriers and stresses are read from a Fourier series through those energies and slopes. Real bilayers switch by moving their walls, so the barrier gives no coercive field. The FFT grids are set by hand, so that compared runs share them, and VASP warns wherever one is under its accurate size.", "definitions": "In the eclipsed stacking the facing anions lie over each other, and the hollow ones are a third and two thirds of the cell's long diagonal from it. A stacking's letters are its planes' sites from the bottom, with capitals for the anions and a space between layers. Two layers are parallel if the sites run the same way from the first plane of each to its second. The binding energy is against the layers alone on the same lattice, per area of one interface, and a spacing is between the facing planes of atoms. The potential's step is the electrostatic potential in the vacuum above less that below, and so is positive where the dipole points up. An electron's vacuum level is that much higher below than above. The polarisation is the dipole per area, which is ε₀ times the step. The moved electrons are those that cross the middle of a gap as the layers are put together.", "known_errors": ["Against measurements, r²SCAN+rVV10's mean absolute error, as a share of their mean, is 16% for the steps of BN's and four dichalcogenides' parallel stacks of 2 to 6 layers (chiefly Wang et al., arXiv:2108.07659, and Cao et al., arXiv:2407.20303; 14 values, mostly too low; 18% in changes between like cases, with 13 of 16 the right way; mark met); 2.8% for a BN bilayer's steps up to 1.7 GPa (arXiv:2609.30491; 5 values, mostly too high; 13% in changes between like cases, with 10 of 10 the right way; mark met); 6% for the splittings at K between the layers of WSe₂ (2 values; 36% in changes between like cases, with 1 of 1 the right way; mark met); 7% for bilayers' shear modes (10 values, mostly too low; 29% in changes between like cases, with 4 of 4 the right way; mark met); 6% for their breathing modes (7 values, mostly too low; 48% in changes between like cases, with 5 of 5 the right way; mark met); 51% for a shear wall's width in WS₂ (Weston et al., arXiv:1911.12664, who don't define it; 1 value, too high; mark missed); 0.3% for hexagonal layers' lattice constants, against their bulk crystals' (11 values, mostly too high; 2.2% in changes between like cases, with 53 of 53 the right way; mark met); 1.6% for the distances between layers' middles, against their bulk crystals' (13 values, mostly too high; 3.4% in changes between like cases, with 67 of 67 the right way; mark met). The marks are our own, and were set beforehand.", "Barriers and binding energies weren't checked against measurements. In an early sample of these bilayers, the bridge's energy differs from the RPA's by 6% (40 cases, and 30% at worst) in r²SCAN+rVV10, and by 77% (40 cases, mostly above, and 124% at worst) in HSE06-D3(BJ). Neither the RPA nor HSE06-D3(BJ) has its own spacings, on which that energy depends steeply.", "The LDA has no long-range dispersion. Its binding energies in an early sample of bilayers differ from r²SCAN+rVV10's by 34% (144 cases, mostly below, and 50% at worst).", "In an early sample, Quantum ESPRESSO differs from VASP by 7% (47 cases, mostly below, and at worst −9.9 against +1.9 mV) in the step, and 11% (56 cases, mostly below, and 18% at worst) in the bridge's energy. Each such percentage is the sum of the differences' sizes over the sum of the values'. A later case can differ by more than the sample's worst.", "A Janus layer's own step differs between the codes through Quantum ESPRESSO's potentials, which were made for PBE. In one MoSSe layer its step is 11% under VASP's with PseudoDojo's and 5% over with SG15's, while harder potentials move VASP's by under 2%.", "Band edges and gaps weren't checked against measurements. These methods' gaps, HSE06's included, are usually under a free layer's quasiparticle gap."], "layers_from_the_bottom": [{"layer": "WSe₂", "structure": "trigonal prismatic (H)", "r²SCAN+rVV10": {"own_lattice_constant_A": 3.303, "strain_percent": 0.68, "size_of_its_own_step_V": 0.0}}, {"layer": "H-WSTe (Te–W–S from the bottom)", "structure": "trigonal prismatic (H)", "r²SCAN+rVV10": {"own_lattice_constant_A": 3.35, "strain_percent": -0.72, "size_of_its_own_step_V": 1.475}}], "symmetry": "The two hollow stackings aren't related by symmetry, so they can differ in energy, and their dipoles needn't be opposite.", "lattice_constant_A": {"r²SCAN+rVV10": 3.326, "rev-vdW-DF2": 3.322, "optB86b-vdW": 3.32, "LDA": 3.276}, "binding_energy_in_the_lower_hollow_meV_per_A2": {"r²SCAN+rVV10": 22.91, "LDA": 14.93}, "stackings": {"first hollow": {"sites": "AbA BaB", "spacing_A": {"r²SCAN+rVV10": 3.433, "rev-vdW-DF2": 3.317, "optB86b-vdW": 3.325, "LDA": 3.202}, "potential's_step_mV": {"r²SCAN+rVV10": -1382.3, "rev-vdW-DF2": -1300.0, "optB86b-vdW": -1308.0, "LDA": -1254.0, "HSE06-D3(BJ)": -1447.0}, "upward_force_left_on_the_upper_layer_eV_per_A_per_cell": {"HSE06-D3(BJ)": -0.196}, "electrons_moved_up_1e12_per_cm2": {"r²SCAN+rVV10": [-3.15]}, "shear_mode_of_rigid_layers_per_cm": {"r²SCAN+rVV10": 15.8, "optB86b-vdW": 17.1, "LDA": 19.7}, "breathing_mode_of_rigid_layers_per_cm": {"r²SCAN+rVV10": 25.3, "rev-vdW-DF2": 26.7, "optB86b-vdW": 26.4, "LDA": 27.8}, "gap_eV": {"r²SCAN+rVV10": 0.789, "rev-vdW-DF2": 0.885, "rev-vdW-DF2 with spin–orbit coupling": 0.761, "optB86b-vdW": 0.897, "LDA": 0.953, "HSE06": 1.125}, "valence_and_conduction_edges_against_the_vacuum_above_eV": {"r²SCAN+rVV10": [-5.946, -5.157], "rev-vdW-DF2": [-6.001, -5.115], "rev-vdW-DF2 with spin–orbit coupling": [-5.938, -5.177], "optB86b-vdW": [-5.958, -5.061], "LDA": [-6.022, -5.069], "HSE06": [-6.161, -5.036]}, "their_places": {"r²SCAN+rVV10": ["Γ, with 2% and 98% on the layers from the bottom", "K, with 100% and 0% on the layers from the bottom"], "rev-vdW-DF2 with spin–orbit coupling": ["0.06 of the way from Γ to K, with 3% and 97% on the layers from the bottom", "0.56 of the way from Γ to K, with 81% and 19% on the layers from the bottom"], "HSE06": ["Γ, with 3% and 97% on the layers from the bottom", "K, with 100% and 0% on the layers from the bottom"]}}, "second hollow": {"sites": "AbA CbC", "energy_over_the_first_hollow_meV_per_cell": {"r²SCAN+rVV10": 33.83, "LDA": 54.29, "HSE06-D3(BJ)": 65.7, "RPA@PBEsol": 34.63}, "spacing_A": {"r²SCAN+rVV10": 3.635, "rev-vdW-DF2": 3.542, "optB86b-vdW": 3.553, "LDA": 3.519}, "potential's_step_mV": {"r²SCAN+rVV10": -1360.4, "rev-vdW-DF2": -1275.2, "optB86b-vdW": -1284.7, "LDA": -1233.7, "HSE06-D3(BJ)": -1428.1}, "upward_force_left_on_the_upper_layer_eV_per_A_per_cell": {"HSE06-D3(BJ)": -0.167}, "electrons_moved_up_1e12_per_cm2": {"r²SCAN+rVV10": [-3.64]}, "shear_mode_of_rigid_layers_per_cm": {"r²SCAN+rVV10": 7.3, "optB86b-vdW": 7.3, "LDA": 5.5}, "breathing_mode_of_rigid_layers_per_cm": {"r²SCAN+rVV10": 22.4, "rev-vdW-DF2": 23.0, "optB86b-vdW": 22.8, "LDA": 20.8}, "gap_eV": {"r²SCAN+rVV10": 0.82, "rev-vdW-DF2": 0.921, "rev-vdW-DF2 with spin–orbit coupling": 0.803, "optB86b-vdW": 0.931, "LDA": 1.056, "HSE06": 1.155}, "valence_and_conduction_edges_against_the_vacuum_above_eV": {"r²SCAN+rVV10": [-5.956, -5.137], "rev-vdW-DF2": [-6.014, -5.093], "rev-vdW-DF2 with spin–orbit coupling": [-5.951, -5.148], "optB86b-vdW": [-5.971, -5.04], "LDA": [-6.045, -4.989], "HSE06": [-6.173, -5.019]}, "their_places": {"r²SCAN+rVV10": ["Γ, with 2% and 98% on the layers from the bottom", "K, with 100% and 0% on the layers from the bottom"], "rev-vdW-DF2 with spin–orbit coupling": ["0.06 of the way from Γ to K, with 2% and 98% on the layers from the bottom", "K, with 100% and 0% on the layers from the bottom"], "HSE06": ["Γ, with 2% and 98% on the layers from the bottom", "K, with 100% and 0% on the layers from the bottom"]}}, "bridge": {"sites": "midway between the hollows", "energy_over_the_first_hollow_meV_per_cell": {"r²SCAN+rVV10": 29.28, "LDA": 43.47, "HSE06-D3(BJ)": 58.82, "RPA@PBEsol": 30.63}, "spacing_A": {"r²SCAN+rVV10": 3.617, "LDA": 3.461}, "potential's_step_mV": {"r²SCAN+rVV10": -1378.1, "LDA": -1254.4, "HSE06-D3(BJ)": -1443.4}, "upward_force_left_on_the_upper_layer_eV_per_A_per_cell": {"HSE06-D3(BJ)": -0.17}}, "eclipsed": {"sites": "AbA AcA", "energy_over_the_first_hollow_meV_per_cell": {"r²SCAN+rVV10": 75.64, "LDA": 83.05, "HSE06-D3(BJ)": 156.92}, "spacing_A": {"r²SCAN+rVV10": 4.022, "rev-vdW-DF2": 3.926, "optB86b-vdW": 3.932, "LDA": 3.932}, "potential's_step_mV": {"r²SCAN+rVV10": -1414.3, "rev-vdW-DF2": -1340.3, "optB86b-vdW": -1348.4, "LDA": -1311.8, "HSE06-D3(BJ)": -1476.3}, "upward_force_left_on_the_upper_layer_eV_per_A_per_cell": {"HSE06-D3(BJ)": -0.141}}}, "sliding_between_the_hollows": {"change_in_the_step_from_the_first_to_the_second_mV": {"r²SCAN+rVV10": 21.9, "rev-vdW-DF2": 24.8, "optB86b-vdW": 23.4, "LDA": 20.3, "HSE06-D3(BJ)": 19.0}, "half_the_change_in_polarisation_pC_per_m": {"r²SCAN+rVV10": 0.097, "rev-vdW-DF2": 0.11, "optB86b-vdW": 0.103, "LDA": 0.09, "HSE06-D3(BJ)": 0.084}, "methods_agree_on_that_change's_sign": "yes", "methods_agree_on_the_lower_hollow": "yes", "barrier_from_the_lower_hollow_meV_per_cell": {"r²SCAN+rVV10": 34.95, "LDA": 54.6}, "barrier_from_the_lower_hollow_meV_per_A2": {"r²SCAN+rVV10": 3.649, "LDA": 5.876}, "barrier_from_the_higher_hollow_meV_per_cell": {"r²SCAN+rVV10": 1.12, "LDA": 0.31}, "largest_shear_stress_out_of_the_lower_hollow_MPa": {"r²SCAN+rVV10": 681.0, "LDA": 1066.0}}, "r²SCAN+rVV10_along_the_long_diagonal": {"shift_from_the_eclipsed_stacking_A": [0.0, 0.96, 1.92, 2.4, 2.88, 3.36, 3.84, 4.8], "energy_meV_per_cell": [75.64, 49.13, 0.0, 12.69, 29.28, 34.93, 33.83, 55.56], "spacing_A": [4.022, 3.783, 3.433, 3.511, 3.617, 3.648, 3.635, 3.834], "potential's_step_mV": [-1414.3, -1398.5, -1382.3, -1382.8, -1378.1, -1367.6, -1360.4, -1393.7]}, "second_code": {"method": "rev-vdW-DF2 in Quantum ESPRESSO, with PseudoDojo's norm-conserving potentials at 90 Ry, on VASP's structures", "bridge's_energy_over_the_first_hollow_meV_per_cell": {"Quantum ESPRESSO": 29.21}, "first_hollow's_step_mV": {"VASP": -1300.0, "Quantum ESPRESSO": -1259.3}}, "r²SCAN+rVV10_structure_in_the_first_hollow": {"cell_A": [[2.8802, -1.6629, 0.0], [2.8802, 1.6629, 0.0], [0.0, 0.0, 24.0]], "fractional_positions": {"Se": "0.0000 0.0000 0.2886; 0.0000 0.0000 0.4269", "W": "0.3333 0.3333 0.3577; 0.0000 0.0000 0.6495", "Te": "0.3333 0.3333 0.5700", "S": "0.3333 0.3333 0.7114"}}, "run_times": ["rev-vdW-DF2 single point in Quantum ESPRESSO, 3 runs (6 atoms): 364 to 380 s each on 16 vCPUs (AMD EPYC, Intel Xeon)."]}